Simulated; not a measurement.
{"step": "a step that breaks Si89–Si104 and O209–H211 and forms Si89–O209, Si89–H211 and Si104–O209, which the search gave in place of Si–Si + H₂O → Si–OH + H–Si", "site": "one of the stack's own Si–Si bonds", "place": "1.6 Å into the Si₀.₇₅Ge₀.₂₅ from interface 1, strained Si₀.₇₅Ge₀.₂₅(001) under SiO₂", "stack": "SiO₂ on strained Si₀.₇₅Ge₀.₂₅(001)", "model": "The clean cell has 208 atoms and is 10.9 × 10.9 Å in the plane. It repeats 18 Å of Si₀.₇₅Ge₀.₂₅ and 12 Å of amorphous SiO₂, with no vacuum. In the plane the Si₀.₇₅Ge₀.₂₅ has r²SCAN's lattice constant of Si (a = 5.444 Å). The alloy is ordered, but its atoms that bond to the film's anions are all Si, and so are those that bear H. Its band edges are those of a 16-atom cell of another order, which in r²SCAN lay within 0.06 eV (about 10% of the gap) of the mean of six random 64-atom ones. The film is one small, fully bonded network of about 2.2 g/cm³, which stands in for the glass. The channel's atoms with one, two and three bonds to O number 2, 5 and 2 at interface 1, and 2, 5 and 0 at interface 2. The cell has the bonds of a model of SiO₂ on Si(001). That is one of 48 networks that were annealed by switching bonds under a model of springs, with six H atoms on chosen sorts of site. The learned potential PET-MAD relaxed the lowest, and r²SCAN chose among eight for a low energy, a clean gap, a small field in the channel and a usual density. The cell was aged until 47 anneals and pushes with PET-MAD proposed nothing that r²SCAN put 0.01 eV lower. r²SCAN then relaxed its atoms and its period. A real interface has many local structures, and this is only one. The disorder of so small a cell leaves a built-in field of about 0.5 V/nm in the film, in HSE06, which shifts its levels with depth. The alloy's order has two planes of pure Si and two of half Ge in turn, which a trend with depth will follow. The three planes beside interface 2 have no Ge.", "method": "Plane-wave PAW DFT in our DFT code, with waves that fade out about a cutoff of 510 eV and end at 561, the one k-point (¼, ¼, ¼) and 0.01 eV of Gaussian smearing. A model of springs sketched routes for this step, with its possible partners and the sides from which they meet. PET-MAD and another learned potential followed those, and proposed 7 routes. The meta-GGA r²SCAN took a single point at each one's top, and relaxed the ends of each, with all atoms free in a fixed lattice. It ran a climbing-image nudged elastic band of five inner images on 1 of them. The screened hybrid HSE06 then relaxed that route's ends and band again. The values in the double range-separated hybrid HISS are single points on HSE06's structures. The values in r²SCAN+rVV10 and the GGA RPBE are single points on r²SCAN's structures. The periodic images of each stage's fitted dipole are removed by this study's own model of layered dielectrics. Every functional's start, top and end were solved with a search for lower electronic states. This is one step at one site of one model, and another mechanism can be lower. The energies have no vibrations, tunnelling or temperature.", "known_errors": "Against 10 measured activation energies of H₂'s reaction with dangling bonds and of the H's loss, with zero-point terms, HSE06 was 0.35 eV off on average (16% of their size). That missed our marks, but beat predicting no change between like cases. The others' mean misses were: HISS 0.36 eV (17%), r²SCAN 0.39 eV (18%). At the Si and Ge of a channel, its barriers counted from H₂ in the gas were on average 0.33 eV too low (21%), and its energies to free an H atom 0.48 eV too high (18%). Some of the measured barriers count from H₂ dissolved in the oxide, which could move that first error by 0.1 eV (6%) either way. Those are all in Si, SiGe, SiC or SiO₂, and no other material's, passivant's or step's energy was checked. In 162 cases drawn at random, a wider search from another seed found a top over 0.1 eV lower in r²SCAN for 11, by up to 1.05 eV (65% of its barrier). In 124 cases, VASP's r²SCAN barrier on the same structures differed by 0.01 eV on average (0.9%).", "notes": ["The path was begun for the named step, so a more direct one between these ends can be much lower.", "In HSE06 and r²SCAN the step between the relaxed ends differs from its name, as Si89–H211 also forms, Si104–O209 also forms and Si104–H211 is parted at both ends."], "conventions": "The reaction energy is the end's less the start's. Each is this route's own local minimum, with the reactants or the products side by side, and their lowest form can lie well under it. Atoms keep their numbers in the clean stack, but for added ones and the site's own H, which follow those, and z runs across the layers. Each near atom is given in one periodic image, so a bond may cross the cell's edge. An IAO charge is an atom's charge in our DFT code's intrinsic atomic orbitals.", "bonds_in_HSE06": {"broken": ["Si89–Si104", "O209–H211"], "formed": ["Si89–O209", "Si89–H211", "Si104–O209"]}, "barrier_eV": {"HSE06": 2.46, "HISS": 2.68, "r²SCAN": 2.31, "r²SCAN+rVV10": 2.28, "RPBE": 2.2}, "reverse_barrier_eV": {"HSE06": 2.15, "HISS": 2.36, "r²SCAN": 2.04, "r²SCAN+rVV10": 2.02, "RPBE": 1.77}, "reaction_energy_eV": {"HSE06": 0.31, "HISS": 0.32, "r²SCAN": 0.27, "r²SCAN+rVV10": 0.26, "RPBE": 0.42}, "eV over the neutral site alone and H₂O in the gas": {"start": {"HSE06": -0.05, "HISS": -0.12, "r²SCAN": -0.28, "r²SCAN+rVV10": -0.48, "RPBE": 0.37}, "top": {"HSE06": 2.4, "HISS": 2.56, "r²SCAN": 2.03, "r²SCAN+rVV10": 1.8, "RPBE": 2.57}, "end": {"HSE06": 0.26, "HISS": 0.19, "r²SCAN": -0.01, "r²SCAN+rVV10": -0.22, "RPBE": 0.79}}, "agreement_of_the_functionals": {"spread_of_the_barrier": "0.48 eV, or 20% of HSE06's barrier", "all_give_the_reaction_energy_one_sign": true}, "paths": {"HSE06": {"distance_along_it_angstrom": [0.0, 2.06, 4.84, 6.9, 8.63, 11.5, 14.33], "uncorrected_energy_eV": [0.0, 0.15, 0.56, 2.15, 2.46, 1.05, 0.31], "lengths_angstrom": {"Si89–Si104": [2.33, 2.33, 2.34, 2.59, 3.05, 2.83, 3.01], "Si89–O209": [5.35, 5.2, 3.78, 3.11, 2.02, 1.75, 1.85], "Si89–H211": [5.25, 4.3, 2.82, 1.68, 1.58, 1.92, 1.57], "Si104–O209": [5.23, 5.11, 3.7, 3.36, 3.49, 1.93, 1.69], "Si104–H211": [5.02, 4.45, 2.92, 1.75, 1.55, 1.55, 2.54], "O209–H211": [0.96, 0.96, 0.96, 1.85, 2.22, 2.14, 2.24]}}, "r²SCAN": {"distance_along_it_angstrom": [0.0, 2.15, 4.64, 7.39, 9.18, 11.67, 14.05], "uncorrected_energy_eV": [0.0, 0.11, 0.43, 2.14, 2.31, 0.98, 0.27], "lengths_angstrom": {"Si89–Si104": [2.33, 2.33, 2.34, 2.53, 3.05, 2.75, 3.02], "Si89–O209": [5.37, 5.47, 4.02, 3.07, 2.02, 1.83, 1.86], "Si89–H211": [5.26, 4.56, 3.2, 1.71, 1.58, 1.68, 1.56], "Si104–O209": [5.22, 5.33, 3.89, 3.33, 3.45, 1.83, 1.69], "Si104–H211": [5.01, 4.39, 3.33, 1.85, 1.55, 1.63, 2.53], "O209–H211": [0.97, 0.96, 0.96, 1.7, 2.24, 2.1, 2.23]}}}, "hydrogen's_vibrations_in_r²SCAN": {"moving_atoms_with_all_others_held": ["H211"], "harmonic_modes_per_cm": {"start": [410, 1153, 3643], "top": [675, 839, 2198], "end": [728, 1019, 1693]}, "note": "The top's unstable mode needs atoms that are held here, so it isn't among these, and the top's zero-point term keeps a mode too many.", "zero_point_energy_to_add_eV": {"barrier": {"H": -0.093, "D": -0.066}, "reverse_barrier": {"H": 0.017, "D": 0.012}, "reaction_energy": {"H": -0.109, "D": -0.077}}}, "rates": {"about": "Estimates as (kT/h) exp(−barrier/kT), with any zero-point term above, and with no entropy or tunnelling. They are for atoms that already lie as at that end, so the supply of a reactant isn't in them. A barrier under 0.15 eV has none, nor has a path with no top between its ends, or an end that is held or that lies over a dip. The isotope ratio is from the harmonic partition functions of the modes above. An error of 0.1 eV is a factor of 18 at 125 °C, and of 6 at 400 °C.", "forward at 125 °C": {"log10_per_second": {"HSE06": -17.0, "HISS": -19.8, "r²SCAN": -15.1, "r²SCAN+rVV10": -14.8, "RPBE": -13.8}, "spread_in_decades": 6.0, "rate_over_that_with_D_for_every_moving_H": 2.3}, "forward at 400 °C": {"log10_per_second": {"HSE06": -4.6, "HISS": -6.2, "r²SCAN": -3.5, "r²SCAN+rVV10": -3.2, "RPBE": -2.6}, "spread_in_decades": 3.6, "rate_over_that_with_D_for_every_moving_H": 1.6}, "reverse at 125 °C": {"log10_per_second": {"HSE06": -14.5, "HISS": -17.2, "r²SCAN": -13.1, "r²SCAN+rVV10": -12.9, "RPBE": -9.7}, "spread_in_decades": 7.5, "rate_over_that_with_D_for_every_moving_H": 0.8}, "reverse at 400 °C": {"log10_per_second": {"HSE06": -3.1, "HISS": -4.6, "r²SCAN": -2.3, "r²SCAN+rVV10": -2.1, "RPBE": -0.2}, "spread_in_decades": 4.4, "rate_over_that_with_D_for_every_moving_H": 0.9}}, "electrons_in_HSE06": {"gap of Si₀.₇₅Ge₀.₂₅, eV": 0.91, "start": {"iao_charges": {"O209": -0.78, "H210": 0.39, "H211": 0.4, "Si89": 0.47, "Si104": 1.02}}, "top": {"iao_charges": {"O209": -0.81, "H210": 0.38, "H211": -0.21, "Si89": 0.91, "Si104": 1.27}}, "end": {"iao_charges": {"O209": -0.74, "H210": 0.4, "H211": -0.23, "Si89": 0.8, "Si104": 1.39}}}, "ends_in_HSE06": {"start": [{"atom": "O209", "bonds_angstrom": {"H210": 0.96, "H211": 0.962}, "bond_angles_degrees": [105.4]}, {"atom": "H210", "bonds_angstrom": {"O209": 0.96}}, {"atom": "H211", "bonds_angstrom": {"O209": 0.962}}, {"atom": "Si89", "bonds_angstrom": {"O107": 1.636, "Si83": 2.313, "Si104": 2.33, "Si86": 2.336}, "bond_angles_degrees": [102.6, 103.5, 106.0, 111.8, 112.1, 119.7]}, {"atom": "Si104", "bonds_angstrom": {"O196": 1.642, "O144": 1.649, "Si96": 2.304, "Si89": 2.33}, "bond_angles_degrees": [105.1, 106.6, 106.8, 108.3, 110.8, 119.2]}], "end": [{"atom": "O209", "bonds_angstrom": {"H210": 0.982, "Si104": 1.691, "Si89": 1.849}, "bond_angles_degrees": [112.6, 113.4, 116.4]}, {"atom": "H210", "bonds_angstrom": {"O209": 0.982}}, {"atom": "H211", "bonds_angstrom": {"Si89": 1.568}}, {"atom": "Si89", "bonds_angstrom": {"H211": 1.568, "O107": 1.687, "O209": 1.849, "Si83": 2.279, "Si86": 2.317}}, {"atom": "Si104", "bonds_angstrom": {"O144": 1.625, "O196": 1.628, "O209": 1.691, "Si96": 2.267}, "bond_angles_degrees": [97.7, 106.3, 110.5, 111.9, 114.3, 114.5]}]}, "near_atoms_in_HSE06_angstrom": {"start": {"H211": [2.87, -0.11, 3.42], "Si104": [-1.0, -0.55, 0.24], "Si89": [0.5, 0.45, -1.23], "O209": [3.38, -0.86, 3.08], "H210": [2.81, -1.62, 3.16], "O196": [-0.42, -1.35, 1.56], "O144": [-2.02, 0.61, 0.81], "O107": [1.53, 1.47, -0.47], "O197": [0.79, 1.87, 1.99], "Si86": [-0.78, 1.88, -2.58], "Si97": [1.28, 2.62, 0.64], "Si96": [-2.14, -2.1, -1.02], "Si83": [1.93, -0.86, -2.49], "Si131": [0.21, -2.62, 2.33], "Si101": [-3.09, 1.75, 0.31], "O190": [1.58, -3.09, 1.63], "Si138": [0.48, 1.9, 3.57], "Si100": [4.48, -0.67, 0.26], "Si88": [-0.74, -3.5, -2.33], "O192": [1.14, 0.53, 4.18], "H106": [3.57, 0.36, 0.8], "Si87": [-3.49, -0.78, -2.42], "Si78": [-2.15, 0.52, -3.84], "Si75": [0.55, -2.19, -3.8], "O204": [0.64, -2.1, 3.81], "Ge103": [-3.48, -3.1, 0.7], "Si134": [0.46, -0.82, 4.78], "Si72": [-0.78, -0.83, -5.18], "Si105": [-5.07, -1.7, 1.84], "O200": [5.36, -2.79, 2.99], "O183": [3.59, -3.03, 4.92], "O172": [5.07, 1.36, 4.26], "Si117": [5.12, -2.62, 4.59], "O206": [-5.35, -1.12, 5.05]}, "top, those over 0.1 Å from the start": {"H211": [0.0, 0.0, 0.0], "Si104": [-1.28, -0.7, 0.52], "Si89": [1.0, 0.45, -1.14], "O209": [2.18, -0.27, 0.34], "H210": [1.94, 0.2, 1.15], "O196": [-0.62, -1.42, 1.8], "O144": [-2.15, 0.59, 0.94], "O107": [1.46, 1.93, -0.68], "O197": [0.84, 1.81, 1.9], "Si86": [-0.66, 1.69, -2.46], "Si97": [1.26, 2.81, 0.68], "Si83": [2.08, -0.96, -2.57], "Si131": [0.19, -2.7, 2.42], "Si101": [-3.19, 1.75, 0.34], "O190": [1.5, -3.06, 1.56], "Si138": [0.54, 1.81, 3.51], "Si100": [4.12, -0.54, 0.39], "O192": [1.2, 0.43, 4.08], "H106": [4.06, 0.66, 1.3], "O204": [0.67, -2.22, 3.88], "Si134": [0.55, -0.88, 4.79], "Si105": [-5.23, -1.68, 1.77], "O200": [5.2, -2.76, 2.95], "O206": [-5.45, -1.12, 4.98]}, "end, those over 0.1 Å from the start": {"H211": [-0.58, -0.61, -1.78], "Si104": [-1.25, -0.77, 0.66], "Si89": [0.53, 0.45, -1.44], "O209": [0.31, -0.28, 0.24], "H210": [0.75, 0.25, 0.95], "O196": [-0.88, -1.55, 2.04], "O144": [-2.09, 0.59, 0.94], "O107": [1.48, 1.59, -0.65], "O197": [0.86, 1.72, 1.9], "Si86": [-0.77, 1.99, -2.6], "Si83": [2.06, -0.8, -2.57], "Si131": [0.11, -2.76, 2.52], "O190": [1.4, -2.98, 1.57], "Si138": [0.56, 1.75, 3.5], "O192": [1.21, 0.38, 4.08], "H106": [3.56, 0.22, 1.03], "O204": [0.66, -2.28, 3.96], "Ge103": [-3.46, -3.2, 0.72], "Si134": [0.57, -0.92, 4.83], "O200": [5.23, -2.81, 2.98], "O206": [-5.45, -1.15, 5.01]}}, "run_times": ["r²SCAN relaxation in our DFT code (208 atoms): 37 s on 16 vCPUs (AMD EPYC).", "r²SCAN single point with a search for lower states in our DFT code (208 atoms): 97 s on 16 vCPUs (AMD EPYC).", "sketches of the reaction's routes from a model of springs: 6 s on 2 vCPUs (AMD EPYC).", "searches for saddles and their ends with a learned potential, and not DFT (211 atoms): 63 s on one shared H100.", "r²SCAN single point in our DFT code, 7 runs (211 atoms): 26 to 148 s each on 16 vCPUs (AMD EPYC, Intel Xeon).", "r²SCAN relaxation of a reaction's end in our DFT code, 14 runs (211 atoms): 58 to 649 s each on 16 vCPUs (AMD EPYC, AMD EPYC 9R45, Intel Xeon).", "search of the reaction's routes with the learned potential PET-MAD (211 atoms): 1,089 s on 16 vCPUs (AMD EPYC).", "r²SCAN elastic band in our DFT code (211 atoms): 61 s on one H100.", "r²SCAN single point with a search for lower states in our DFT code, 3 runs (211 atoms): 10 to 11 s each on one H100.", "HSE06 relaxation in our DFT code (208 atoms): 221 s on 16 vCPUs (AMD EPYC).", "HSE06 single point with a search for lower states in our DFT code, 4 runs (208 to 211 atoms): 30 to 34 s each on one H100.", "HSE06 relaxation of a reaction's end in our DFT code, 2 runs (211 atoms): 14 to 16 s each on one H100.", "HSE06 elastic band in our DFT code (211 atoms): 124 s on one H100.", "HISS single point with a search for lower states in our DFT code, 3 runs (211 atoms): 44 to 45 s each on one H100.", "HISS single point with a search for lower states in our DFT code (208 atoms): 58 s on one H200.", "RPBE single point with a search for lower states in our DFT code, 2 runs (208 to 211 atoms): 51 to 234 s each on 16 vCPUs (AMD EPYC, Intel Xeon Platinum 8259CL).", "RPBE single point with a search for lower states in our DFT code, 2 runs (211 atoms): 9 to 10 s each on one H100.", "r²SCAN+rVV10 single point with a search for lower states in our DFT code, 2 runs (208 to 211 atoms): 75 to 167 s each on 16 vCPUs (AMD EPYC, Intel Xeon 6975P-C).", "r²SCAN+rVV10 single point with a search for lower states in our DFT code, 2 runs (211 atoms): 10 s each on one H100.", "r²SCAN displacements of hydrogen in our DFT code, 3 runs (211 atoms): 195 to 298 s each on 16 vCPUs (Intel Xeon 6975P-C, Intel Xeon Platinum 8488C)."]}